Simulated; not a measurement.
{"material": "amorphous Mg₂Sc₂O₅ on GaN", "family": "amorphous insulators on GaN and silicon carbide", "design": {"channel": "GaN", "host": "Sc", "guest": "Mg", "share": 0.5, "nitrogen": 0}, "what": "one cell of amorphous Mg₂Sc₂O₅", "formula": "Mg26Sc26O65", "method": "Quenched from the melt with the learned potential PET-MAD, which also gave the vibrations, and relaxed with its cell in r²SCAN (our DFT code). The gap with vibrations is from one snapshot, so its difference from the gap at rest is noisy. A gap is at Γ. It passes over one filled level for every 20 anions, and up to as many empty ones that are spread over fewer than ten atoms. The optical permittivity is from r²SCAN in VASP.", "check_against_measurements": {"summary": "Barriers for holes were compared with 18 photoemission values from three groups, mostly of simple oxides on GaN. A change of insulator within one group's values was 0.63 eV off, against 1.03 eV for predicting no change, but among the metal oxides alone it was hardly better than predicting no change. Barriers for electrons failed the same check (1.6 eV off, no better than no change), and oxynitrides, the interface's own dipole and the other properties are unchecked.", "properties": {"barrier for holes": {"bar": "missed, with an error in a change of 0.63 eV, where 0.5 was allowed and predicting no change gives 1.03", "least_change_taken_as_resolved": "0.65 eV"}}, "failed": {"barrier for electrons": "an error in a change of 1.63 eV, against a bar of 0.50 and 1.60 for predicting no change"}}, "known_limit": "Against 12 measured cases on GaN and SiC, ten of this method's conduction edges were within about 0.8 eV, as often high as low. MgO's was about 3 eV too low, and that of an oxide of Al and Ti 1.5 eV too high. So a change in the barrier for electrons between insulators was no better than predicting none.", "caveats": ["By our own rule, a cell is partly crystallised if its cations' strongest Bragg peak is over half a perfect crystal's. Glassy ones have 0.15 to 0.4 of it, and some lie between.", "The hybrid's gaps of these glasses can miss those of real films by about 2 eV either way. Silica's is 9.9 eV against a measured 8.9 (Afanas'ev and Stesmans, 2000), and MgO's barriers on GaN are 2.3 eV for holes and 0.1 for electrons, against a measured 1.2 and 2.8 (Supardan and colleagues, 2019)."], "quench_ps": 13.8, "partly_crystallised": false, "density_g_cm3": 3.212, "optical_permittivity_zz": 3.516, "gap_ev": {"r2scan": 3.827, "hse06": 4.829, "dielectric_dependent_pbe0": 5.879, "dielectric_dependent_pbe0_with_vibrations": 5.507}, "cations": {"Mg": {"anions_around": 4.615, "median_bond_angstrom": 2.022}, "Sc": {"anions_around": 5.5, "median_bond_angstrom": 2.079}}, "largest_force_left_ev_angstrom": 0.018, "structure_from_learned_potential": {"lattice_angstrom": [[11.38, 0.0, 0.0], [0.0, 11.38, 0.0], [0.0, 0.0, 11.38]], "sites_fractional": [["O", 0.7192, 0.2307, 0.8031], ["O", 0.5338, 0.0404, 0.9065], ["O", 0.8562, 0.1676, 0.5606], ["Sc", 0.8135, 0.3792, 0.8392], ["Mg", 0.9913, 0.9691, 0.3069], ["O", 0.8562, 0.4017, 0.6678], ["O", 0.8471, 0.7155, 0.8334], ["Mg", 0.7021, 0.4964, 0.6292], ["Sc", 0.8759, 0.1595, 0.1058], ["Mg", 0.3976, 0.9536, 0.9865], ["O", 0.2209, 0.1885, 0.8272], ["Mg", 0.5696, 0.9285, 0.7684], ["Mg", 0.3898, 0.4, 0.2152], ["O", 0.2494, 0.9328, 0.4422], ["Mg", 0.8992, 0.5068, 0.0858], ["O", 0.9465, 0.4874, 0.915], ["Mg", 0.1666, 0.8369, 0.0165], ["Sc", 0.5665, 0.575, 0.1555], ["Mg", 0.8501, 0.1134, 0.8182], ["Mg", 0.1301, 0.7915, 0.6978], ["O", 0.152, 0.6813, 0.3071], ["O", 0.1961, 0.6669, 0.9603], ["O", 0.7346, 0.5188, 0.1519], ["O", 0.9924, 0.8216, 0.5919], ["Mg", 0.4501, 0.8824, 0.2498], ["Sc", 0.1448, 0.2876, 0.2125], ["O", 0.0251, 0.0494, 0.4505], ["O", 0.2307, 0.9966, 0.9903], ["O", 0.7015, 0.8504, 0.9921], ["O", 0.0655, 0.5354, 0.4982], ["O", 0.9992, 0.0731, 0.7239], ["Mg", 0.2549, 0.2378, 0.6697], ["O", 0.4952, 0.5868, 0.5932], ["Sc", 0.4479, 0.7246, 0.6919], ["Sc", 0.1915, 0.1059, 0.4446], ["O", 0.3597, 0.5587, 0.1198], ["Sc", 0.7303, 0.8401, 0.358], ["Sc", 0.0432, 0.3365, 0.9572], ["O", 0.5536, 0.6372, 0.9931], ["O", 0.6578, 0.686, 0.3089], ["O", 0.043, 0.8497, 0.8902], ["O", 0.835, 0.047, 0.9782], ["O", 0.2139, 0.9393, 0.7256], ["O", 0.7384, 0.3434, 0.3125], ["Sc", 0.7679, 0.5237, 0.3272], ["Mg", 0.4534, 0.4326, 0.6693], ["Sc", 0.8631, 0.8789, 0.9143], ["O", 0.1966, 0.4202, 0.9041], ["O", 0.4051, 0.7352, 0.3459], ["O", 0.3235, 0.1238, 0.5625], ["O", 0.4872, 0.8805, 0.6048], ["Sc", 0.3842, 0.696, 0.9667], ["Sc", 0.328, 0.952, 0.5982], ["Mg", 0.3033, 0.6837, 0.2196], ["Sc", 0.0736, 0.4948, 0.3203], ["O", 0.2192, 0.128, 0.2638], ["Sc", 0.6472, 0.0112, 0.0334], ["O", 0.5042, 0.4904, 0.3091], ["Sc", 0.5301, 0.4711, 0.9079], ["O", 0.5935, 0.0787, 0.6743], ["O", 0.6327, 0.1623, 0.4486], ["Mg", 0.3792, 0.159, 0.1858], ["Mg", 0.3119, 0.2881, 0.9279], ["O", 0.9475, 0.6788, 0.066], ["Mg", 0.5531, 0.1819, 0.8111], ["O", 0.7522, 0.8923, 0.5226], ["O", 0.3, 0.2925, 0.1023], ["O", 0.492, 0.2544, 0.2737], ["O", 0.2808, 0.7393, 0.6144], ["O", 0.5923, 0.9437, 0.3386], ["O", 0.4549, 0.3259, 0.8311], ["O", 0.0145, 0.3251, 0.3295], ["Sc", 0.6855, 0.333, 0.1434], ["O", 0.5848, 0.3484, 0.5979], ["Mg", 0.9652, 0.5287, 0.6443], ["Mg", 0.6014, 0.1119, 0.2843], ["Mg", 0.1464, 0.051, 0.1243], ["Sc", 0.5865, 0.3371, 0.4096], ["O", 0.0824, 0.6193, 0.7381], ["O", 0.1223, 0.2559, 0.559], ["Mg", 0.9105, 0.2002, 0.395], ["Sc", 0.1367, 0.0374, 0.8354], ["O", 0.8107, 0.9436, 0.7561], ["Mg", 0.2597, 0.7612, 0.4417], ["O", 0.689, 0.1532, 0.1364], ["Mg", 0.1891, 0.403, 0.5035], ["O", 0.3488, 0.81, 0.1057], ["O", 0.0562, 0.1937, 0.0774], ["O", 0.2369, 0.408, 0.3283], ["Mg", 0.5967, 0.9943, 0.5193], ["Sc", 0.9671, 0.6964, 0.4717], ["O", 0.4761, 0.02, 0.1415], ["Mg", 0.9805, 0.2446, 0.6581], ["O", 0.6683, 0.5053, 0.4628], ["O", 0.9542, 0.2613, 0.8347], ["Sc", 0.6924, 0.2085, 0.6137], ["O", 0.2836, 0.4154, 0.6482], ["O", 0.9099, 0.8213, 0.3394], ["Sc", 0.0055, 0.6592, 0.8981], ["O", 0.0741, 0.899, 0.1659], ["Sc", 0.9247, 0.9942, 0.5888], ["O", 0.0745, 0.4486, 0.1291], ["Sc", 0.5287, 0.6192, 0.4244], ["O", 0.5441, 0.4109, 0.0727], ["Mg", 0.6815, 0.697, 0.8949], ["O", 0.4235, 0.8249, 0.858], ["Sc", 0.006, 0.7397, 0.2121], ["Mg", 0.211, 0.5142, 0.047], ["O", 0.3993, 0.5743, 0.8188], ["O", 0.84, 0.3297, 0.0494], ["O", 0.6741, 0.4998, 0.8157], ["Sc", 0.7879, 0.7828, 0.6716], ["O", 0.8406, 0.6351, 0.5741], ["O", 0.6291, 0.7589, 0.7411], ["O", 0.927, 0.5941, 0.3068], ["O", 0.8872, 0.0914, 0.2612], ["Sc", 0.2319, 0.5317, 0.7727]]}, "structure_after_r2scan": {"lattice_angstrom": [[11.201, 0.007, 0.274], [0.007, 11.474, -0.071], [0.274, -0.071, 11.434]], "sites_fractional": [["O", 0.719, 0.2385, 0.815], ["O", 0.537, 0.0315, 0.9066], ["O", 0.8681, 0.1684, 0.5628], ["Sc", 0.811, 0.3883, 0.834], ["Mg", 0.9772, 0.9776, 0.3106], ["O", 0.8385, 0.4039, 0.6605], ["O", 0.8454, 0.7155, 0.8321], ["Mg", 0.6903, 0.5114, 0.6265], ["Sc", 0.8708, 0.1517, 0.1126], ["Mg", 0.3899, 0.9395, 0.9853], ["O", 0.236, 0.1792, 0.8107], ["Mg", 0.6051, 0.9421, 0.7588], ["Mg", 0.3895, 0.3978, 0.2119], ["O", 0.2991, 0.9345, 0.4137], ["Mg", 0.9039, 0.5188, 0.0933], ["O", 0.9372, 0.4892, 0.9219], ["Mg", 0.1547, 0.8338, 0.0071], ["Sc", 0.5588, 0.5783, 0.1563], ["Mg", 0.8499, 0.1197, 0.8245], ["Mg", 0.1314, 0.7896, 0.6958], ["O", 0.1453, 0.6987, 0.3223], ["O", 0.1903, 0.6427, 0.9357], ["O", 0.7319, 0.5238, 0.1497], ["O", 0.9887, 0.8143, 0.5953], ["Mg", 0.4386, 0.9047, 0.2942], ["Sc", 0.1455, 0.2793, 0.2115], ["O", 0.0462, 0.0218, 0.4539], ["O", 0.2242, 0.9929, 0.9782], ["O", 0.7037, 0.8473, 0.9992], ["O", 0.0626, 0.5282, 0.4931], ["O", 0.997, 0.0695, 0.7281], ["Mg", 0.277, 0.2357, 0.6572], ["O", 0.5089, 0.5957, 0.6004], ["Sc", 0.4542, 0.7378, 0.6967], ["Sc", 0.2025, 0.1017, 0.4396], ["O", 0.3465, 0.5547, 0.1205], ["Sc", 0.7275, 0.8452, 0.3737], ["Sc", 0.0252, 0.3325, 0.966], ["O", 0.5437, 0.638, 0.9965], ["O", 0.6611, 0.6903, 0.3258], ["O", 0.0461, 0.8403, 0.8753], ["O", 0.8435, 0.0455, 0.9798], ["O", 0.2079, 0.9431, 0.7008], ["O", 0.7428, 0.3455, 0.3061], ["Sc", 0.763, 0.5318, 0.3232], ["Mg", 0.4519, 0.4464, 0.6783], ["Sc", 0.8632, 0.8809, 0.9118], ["O", 0.1888, 0.4034, 0.9109], ["O", 0.4106, 0.7296, 0.3322], ["O", 0.3441, 0.1192, 0.5479], ["O", 0.5031, 0.8937, 0.6133], ["Sc", 0.3706, 0.6856, 0.9622], ["Sc", 0.3414, 0.9504, 0.5866], ["Mg", 0.2956, 0.6881, 0.2166], ["Sc", 0.0624, 0.4778, 0.3209], ["O", 0.2204, 0.1241, 0.2609], ["Sc", 0.6346, 0.0037, 0.0414], ["O", 0.5017, 0.4896, 0.31], ["Sc", 0.5241, 0.4682, 0.9131], ["O", 0.606, 0.0974, 0.6771], ["O", 0.664, 0.1819, 0.453], ["Mg", 0.3922, 0.1538, 0.1893], ["Mg", 0.3058, 0.2757, 0.9279], ["O", 0.9697, 0.6817, 0.0666], ["Mg", 0.5529, 0.1809, 0.8214], ["O", 0.7571, 0.9034, 0.5331], ["O", 0.308, 0.2804, 0.1032], ["O", 0.5016, 0.2496, 0.2798], ["O", 0.2921, 0.7515, 0.601], ["O", 0.5964, 0.9608, 0.3522], ["O", 0.455, 0.3232, 0.8412], ["O", 0.0037, 0.3146, 0.33], ["Sc", 0.6834, 0.3351, 0.1426], ["O", 0.5781, 0.3544, 0.6011], ["Mg", 0.9576, 0.5255, 0.6356], ["Mg", 0.6378, 0.1208, 0.2952], ["Mg", 0.1509, 0.0474, 0.121], ["Sc", 0.5847, 0.3413, 0.4151], ["O", 0.0799, 0.6077, 0.7291], ["O", 0.1412, 0.2475, 0.5502], ["Mg", 0.8599, 0.2236, 0.3921], ["Sc", 0.1427, 0.0363, 0.8256], ["O", 0.7991, 0.9451, 0.7627], ["Mg", 0.2639, 0.7674, 0.4353], ["O", 0.6816, 0.154, 0.1289], ["Mg", 0.1944, 0.403, 0.5017], ["O", 0.3064, 0.7984, 0.0889], ["O", 0.0542, 0.188, 0.0814], ["O", 0.232, 0.402, 0.3236], ["Mg", 0.606, 0.0187, 0.5254], ["Sc", 0.9755, 0.6955, 0.4665], ["O", 0.4664, 0.9992, 0.1422], ["Mg", 0.9997, 0.2303, 0.6547], ["O", 0.6636, 0.5014, 0.4595], ["O", 0.958, 0.2712, 0.8241], ["Sc", 0.7057, 0.2331, 0.6255], ["O", 0.2858, 0.415, 0.6457], ["O", 0.9058, 0.8224, 0.3457], ["Sc", 0.0022, 0.6551, 0.8905], ["O", 0.0572, 0.9091, 0.1629], ["Sc", 0.9275, 0.9941, 0.5886], ["O", 0.0679, 0.4414, 0.134], ["Sc", 0.5235, 0.6188, 0.4268], ["O", 0.5411, 0.4143, 0.079], ["Mg", 0.676, 0.6979, 0.8961], ["O", 0.4048, 0.8148, 0.857], ["Sc", 0.0086, 0.7473, 0.2162], ["Mg", 0.2013, 0.5085, 0.0459], ["O", 0.3984, 0.5629, 0.8169], ["O", 0.8453, 0.3202, 0.0532], ["O", 0.6696, 0.5059, 0.8184], ["Sc", 0.7964, 0.7809, 0.6716], ["O", 0.8364, 0.6351, 0.5681], ["O", 0.631, 0.7628, 0.7453], ["O", 0.928, 0.5939, 0.3011], ["O", 0.8536, 0.0889, 0.2772], ["Sc", 0.2238, 0.5207, 0.7846]]}, "run_times": ["r²SCAN and HSE06 on the channel's crystal in our DFT code (4 atoms): 11 s on 16 vCPUs (Intel Xeon).", "melt, quench and vibrations of the glass with PET-MAD, 6 runs (117 atoms): 1,901 to 2,045 s each on 4 vCPUs (AMD EPYC).", "r²SCAN relaxation of the glass in our DFT code, 6 runs (117 atoms): 92 to 457 s each on 16 vCPUs (AMD EPYC, Intel Xeon).", "levels of the glass in our DFT code, once with HSE06 and twice with dielectric-dependent PBE0, 6 runs (117 atoms): 309 to 605 s each on 16 vCPUs (AMD EPYC, Intel Xeon).", "melt and quench of the insulator on the channel with PET-MAD, 10 runs (303 atoms): 755 to 2,716 s each on 16 vCPUs (AMD EPYC, Intel Xeon).", "r²SCAN relaxation of the stack in our DFT code, 10 runs (393 atoms): 324 to 659 s each on 16 vCPUs (AMD EPYC, Intel Xeon)."]}